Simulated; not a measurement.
{"formula": "PmTb2In3Te6", "space_group": "C2/m", "property": "relaxed structure and formation energy", "method": {"name": "r²SCAN+rVV10", "program": "our DFT code"}, "notes": ["A learned potential took the relaxation's first steps, and DFT finished it. No distortion of lower symmetry was looked for, except any that an order of spins or orbitals brings, so the crystal may be unstable against one.", "The values with spin–orbit coupling rest on a further run, with no atom moved. All the others leave it out. In our tests on six compounds, our DFT code and VASP differed by 0.01 eV per atom on average in the coupling's effect on the formation energy. The coupling's change in the states at the Fermi level is from a coarse mesh of k-points, which in our tests left it up to 0.06 per eV per atom off.", "The hull is built from a list of measured and predicted phases of these elements, in the same method. Most of those were relaxed by a learned potential and then loosely by DFT, which in a few left the potential's cell as it was.", "The density takes Pm's mass number as 145.", "A label such as In1 counts that element's sites, in the structure's order.", "Our list of phases has no other structure of this formula, so none was compared.", "Pm and Tb are calculated as trivalent, with their 4f electrons held in the core, so those moments and levels are left out. Their PAW files are pslibrary's, regenerated with an added f projector that was set by agreement with VASP.", "Holding 4f in the core leaves false steps in formation energy from one lanthanide to the next. The energy above the hull mostly cancels these steps. A frozen 4f shell overstates the lanthanides' contraction. In our r²SCAN tests against measured cells, insulators' volumes were typically 2% too large with Pr or Nd and 1 to 2% too small with Dy to Tm, against 0.5% too large with Y, La or Lu.", "Promethium has no stable isotope, so this crystal is radioactive.", "Its values with spin–orbit coupling are our DFT code's without it, plus the changes that VASP finds in r²SCAN, since our DFT code can't add it with our PAW files that hold 4f electrons in the core."], "caution": "Some of these results are doubtful; see the notes after them.", "values": {"formation_energy_eV_per_atom": -1.147, "energy_above_hull_meV_per_atom": 25, "band_gap_eV": 0.0, "states_at_fermi_level_per_eV_per_atom": 0.02, "unenhanced_sommerfeld_coefficient_mJ_per_K2_per_mol_of_atoms": 0.05, "density_g_per_cm3": 6.46, "volume_Å3_per_atom": 33.67, "magnetic_order_without_4f_moments": "none", "formation_energy_with_spin_orbit_eV_per_atom": -1.132, "band_gap_with_spin_orbit_eV": 0.0, "states_at_fermi_level_with_spin_orbit_per_eV_per_atom": 0.02, "dimensions_of_bonding": 3, "is_polar": false, "nearest_neighbours_Å": {"Tb–Te": 3.09, "Pm–Te": 3.14, "In–Te": 3.35}, "neighbours": {"Pm": "6 Te (2 at 3.14 and 4 at 3.15 Å) [PmTe₆ octahedron]", "Tb": "6 Te (2 at 3.09 and 4 at 3.10 Å) [TbTe₆ octahedron]", "In1": "6 Te (2 at 3.35 and 4 at 3.38 Å) [InTe₆ octahedron, angles 81 to 99°]", "In2": "6 Te (2 at 3.35 and 4 at 3.38 Å) [InTe₆ octahedron, angles 81 to 100°]", "Te1": "2 Tb at 3.09 Å, 1 Pm at 3.14 Å and 3 In (1 at 3.35 and 2 at 3.38 Å)", "Te2": "2 Tb at 3.10 Å, 1 Pm at 3.15 Å and 3 In (1 at 3.35 and 2 at 3.38 Å)"}, "lowest_mixture_of_other_formulas": [{"formula": "Tb2Te3", "space_group": "Fddd", "share_of_atoms": 0.417, "formation_energy_eV_per_atom": -1.684, "structure_is_from": "the Materials Project"}, {"formula": "In4Te3", "space_group": "Pnnm", "share_of_atoms": 0.292, "formation_energy_eV_per_atom": -0.377, "structure_is_from": "the Materials Project"}, {"formula": "Pm2Te3", "space_group": "Pnma", "share_of_atoms": 0.208, "formation_energy_eV_per_atom": -1.732, "structure_is_by_analogy": true}, {"formula": "In", "share_of_atoms": 0.083}], "energy_above_that_mixture_meV_per_atom": 25}, "structure": {"cell": {"a": 7.626, "b": 13.205, "c": 8.415, "beta": 107.56}, "sites": [["Pm", "2a", 0, 0, 0], ["Tb", "4g", 0, 0.3331, 0], ["In", "2d", 0, 0.5, 0.5], ["In", "4h", 0, 0.1652, 0.5], ["Te", "4i", 0.2645, 0, 0.7771], ["Te", "8j", 0.2442, 0.1693, 0.2248]], "relaxed_in": "r²SCAN+rVV10", "before_relaxation": {"source": "a calculated one from the Alexandria database", "space_group": "C2/m", "cell": {"a": 7.706, "b": 13.348, "c": 8.511, "beta": 107.57}, "sites": [["Pm", "2a", 0, 0, 0], ["Tb", "4g", 0, 0.3331, 0], ["In", "2d", 0, 0.5, 0.5], ["In", "4h", 0, 0.165, 0.5], ["Te", "4i", 0.2649, 0, 0.7793], ["Te", "8j", 0.2433, 0.1691, 0.2223]]}}, "notes_on_the_results": {"notes": ["The states at the Fermi level are averaged over about 0.1 eV. Its bands overlap so little that this average may be what gives it most of them, so they and the Sommerfeld coefficient are only rough.", "Through its 6 Te, Pm shares edges with 6 Tb and 6 In, and corners with 6 In. Through its 6 Te, Tb shares edges with 3 Pm, 3 Tb and 6 In, and corners with 6 In. Through its 6 Te, each In shares edges with 2 Pm, 4 Tb and 6 In, and corners with 2 Pm and 4 Tb.", "The formation energy is relative to double hcp Pm, hcp Tb (taken without spin, though weak 5d moments would lower that metal by about 20 meV per atom in r²SCAN with 4f frozen), fcc In and trigonal Te.", "No lower state came from starting with parallel spins.", "It has no gap, as the valence and conduction bands overlap, by at least 0.07 eV.", "In VASP's r²SCAN it has no gap with spin–orbit coupling, as the valence and conduction bands overlap by at least 0.11 eV. Without it there is none, as they overlap by at least 0.07 eV. The two overlaps come from different k-points, so a change in them needn't all be the coupling's.", "Its bands, in r²SCAN+rVV10, touch or overlap only slightly, and that functional can close a real gap."], "on_the_method": {"known_error": "On compounds with a large volume per atom in our tests, it missed measured formation enthalpies by 0.06 eV per atom and volumes by 1.7% on average. Its competing phases and elements may have used any of our builds. Put on one zero, their energies agreed within 0.13 meV per atom in nine of ten, but about one magnetic run in fifty ended in another state."}}, "run_times": {"relaxation_and_ground_state": ["The learned potential PET-OMat, first guess at the structure, which DFT may not use (12 atoms): 7 s on 4 vCPUs (Intel Xeon).", "Our DFT code, r²SCAN+rVV10 single point (12 atoms, 3×3×3 k-mesh, spin-polarised): 17 s on 4 vCPUs (AMD EPYC).", "Our DFT code, r²SCAN+rVV10 single point, 4 runs (12 atoms): from 10 s (100 k-points, light settings) to 16 s (100 k-points, spin-polarised, light settings) on 16 vCPUs (Intel Xeon), summing to 53 s.", "Our DFT code, r²SCAN+rVV10 relaxation, 2 runs (12 atoms): 21 s (48 k-points, 6 steps) and 21 s (240 k-points, 2 steps) on 16 vCPUs (Intel Xeon).", "Our DFT code, r²SCAN+rVV10 single point with band energies, 2 runs (12 atoms, 63 k-points): 12 s (bands at 45 k-points) and 20 s (bands at 119 k-points) on 16 vCPUs (Intel Xeon)."]}}